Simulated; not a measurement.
{"formula": "MgZnS2", "space_group": "P-4m2", "property": "orbital make-up of the electronic states", "method": {"name": "r²SCAN, with Löwdin's projections of the states", "program": "our DFT code", "known_error": "In our tests on 61 crystals, our DFT code and VASP agreed within 0.05 eV on a centre and 1 point on a share nine times in ten, but another choice of orbitals often changes a share by 10 to 60% of itself, and typically moves a centre by 0.1 eV, or by 0.3 for an early metal's d and 0.7 for a metal's p."}, "notes": ["Our DFT code projects the states on free atoms' orbitals, made orthogonal by Löwdin's method, and our own script averages over energy, so counts and shares are approximate.", "A shell's centre is the mean energy of the middle 80% of its filled states, over all its element's atoms, and its marks are the means around their 10% and 90% points. Its count includes its share of the bonds, so a formally empty shell has one too.", "In our tests against measurement (in arXiv:1505.05245 and arXiv:2007.11150), r²SCAN put the d states of Zn and Cd 1.6 to 3.2 eV too high.", "Energies are from the valence-band top, and states are counted down to −17 eV. A shell may have gaps between its marks, so its centre is a mean and needn't be a level. Weight in a distant band can pull a mark far out, and the centre too.", "The shares of the highest filled and the lowest empty state are means over any states that are degenerate with them. Those within 0.3 eV can differ, since a flatter band nearby can outweigh that state.", "The remaining notes are on the crystal's structure and ground state.", "The gap in r²SCAN is typically 20 to 30% too narrow, by our tests."], "caution": "Some of these results are doubtful; see the notes after them.", "structure": {"cell": {"a": 3.901, "c": 5.545}, "sites": [["Mg", "1a", 0, 0, 0], ["Zn", "1c", 0.5, 0.5, 0.5], ["S", "2g", 0, 0.5, 0.2626]], "relaxed_in": "r²SCAN", "starting_structure": "a calculated one from the Materials Project"}, "values": {"filled_shells": {"Zn 3d": {"electrons_per_atom": 10.0, "centre_eV": -5.63, "lower_mark_eV": -5.8, "upper_mark_eV": -4.9}, "S 3p": {"electrons_per_atom": 5.4, "centre_eV": -1.85, "lower_mark_eV": -4.2, "upper_mark_eV": -0.5}}, "shares_within_0.3_eV_of_the_valence_band_top_percent": {"S 3p": 92, "Zn 3d": 5, "the rest": 2}, "shares_within_0.3_eV_of_the_conduction_band_bottom_percent": {"S 3p": 7, "the rest": 93}, "shares_of_the_highest_filled_state_percent": {"S 3p": 93, "Zn 3d": 6, "the rest": 2}, "shares_of_the_lowest_empty_state_percent": {"S 3p": 3, "the rest": 97}}, "ground_state": {"method": "r²SCAN", "program": "our DFT code", "energy_above_hull_meV_per_atom": 31, "magnetic_order": "none"}, "notes_on_the_results": {"notes": ["The rest of the states lies in shells that aren't named, such as most elements' outer s, or in no orbital, as between the atoms. At the conduction-band bottom it is so large that the named shells are a poor description. Most metals' empty p shells aren't projected on, so their neighbours' counts and shares take in part of that weight."]}, "run_times": {"this_property": ["Our DFT code, r²SCAN single point with density of states (4 atoms, 245 k-points, 1,960-point k-mesh for the density of states): 10 s on 4 vCPUs (AMD EPYC)."]}}